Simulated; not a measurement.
{"formula": "Dy3Au3Sb4", "space_group": "I-43d", "property": "lattice thermal conductivity", "of": {"temperature_K": 600}, "method": {"name": "the phonons' Boltzmann equation with three-phonon, four-phonon and isotope scattering, and wave-like tunnelling between branches, on forces from r²SCAN", "program": "Our DFT code, phono3py 4.13 and FourPhonon 1.3, with our own scripts for the force constants", "known_error": "In our test of r²SCAN near 300 K on 44 crystals that are bonded in three dimensions, it lay typically 13% above single crystals' measured values and 50% above polycrystals', and one in ten was off by a factor of 2."}, "notes": ["The crystal is taken as perfectly ordered, and any mixing of its elements on one kind of site, as in a solid solution, would usually lower the conductivity, and greatly if their masses differ widely.", "The conductivity is a mean over directions, for the perfect lattice as it is at 0 K, whether or not that survives to this temperature.", "The force constants were fitted to the forces in 50 randomly displaced supercells, with Born charges found by perturbation theory in our DFT code with r²SCAN.", "The strongest bonds set the cubic forces' share, which says little of a loosely held atom.", "The carriers' medians are weighted by the heat that each mode carries, and that of the free path needn't be the product of the other two. These medians follow whichever modes still carry the heat, so more scattering can raise them.", "Branches are counted from the lowest at each wavevector.", "The phonons' mesh has 343 wavevectors, and a listed mode's share of the heat is that of all its equivalent wavevectors together. The modes nearest Γ also stand for the longer waves that the mesh misses, so their shares, and those of the lowest frequencies, depend on the mesh.", "Tunnelling between branches is in the conductivity, and is left out of the shares of the heat and of the medians.", "The 4f levels of Dy, which scatter phonons and hold heat in a real crystal, are left out.", "Wavevectors q are in the reciprocal axes of the conventional cell.", "Our tests of these vibrations against measurement had no crystal with a partly filled 4f shell in the core.", "The values leave out spin–orbit coupling.", "The remaining notes are on the crystal's structure and ground state.", "Dy is calculated as trivalent, with its 4f electrons held in the core, so their moment and levels are left out. Its PAW file is pslibrary's, regenerated with an added f projector that was set by agreement with VASP.", "The ground state's values with spin–orbit coupling are our DFT code's without it, plus the changes that VASP finds in r²SCAN, since our DFT code can't add it with our PAW files that hold 4f electrons in the core."], "caution": "The crystal's structure or ground state is in some doubt; see the notes after the results.", "structure": {"cell": {"a": 9.878}, "sites": [["Dy", "12a", 0.375, 0, 0.25], ["Au", "12b", 0.875, 0, 0.25], ["Sb", "16c", 0.0874, 0.0874, 0.0874]], "relaxed_in": "r²SCAN", "starting_structure": "a calculated one from the Materials Project"}, "values": {"conductivity_W_per_m_K": 0.67, "isotopically_pure_conductivity_W_per_m_K": 0.69, "conductivity_in_100_nm_grains_W_per_m_K": 0.53, "frequency_below_which_heat_is_carried_in_100_nm_grains_cm-1": {"50%": 29, "90%": 76}, "percent_of_heat_by_the_lowest_three_branches_in_100_nm_grains": 78, "lattice_thermal_diffusivity_mm2_per_s": 0.39, "isochoric_heat_capacity_MJ_per_m3_K": 1.71, "heat_carriers": {"median_free_path_nm": 18, "median_speed_km_per_s": 1.8, "median_lifetime_ps": 11, "percent_of_heat_capacity_that_carries_half_the_heat": 0.38}, "frequency_below_which_heat_is_carried_cm-1": {"50%": 24, "90%": 68}, "percent_of_heat_by_frequency_cm-1": {"0 to 20": 28, "20 to 30": 32, "30 to 40": 16, "40 to 50": 9, "50 to 60": 2, "60 to 70": 3, "70 to 80": 2, "80 to 90": 1, "90 to 100": 1, "over 100": 5}, "percent_of_heat_by_branch": {"1": 33, "2": 23, "3": 28, "4": 1, "5": 1, "6": 1, "7 to 60": 15}, "modes_that_carry_the_most_heat": [{"branch": 1, "at": "q = (1/7, 1/7, 0)", "equivalent_wavevectors": 12, "frequency_cm-1": 13, "speed_km_per_s": 1.9, "lifetime_ps": 50, "percent_of_heat": 16.8}, {"branch": 3, "at": "q = (1/7, 1/7, 0)", "equivalent_wavevectors": 12, "frequency_cm-1": 25, "speed_km_per_s": 3.5, "lifetime_ps": 14, "percent_of_heat": 16.1}, {"branch": 2, "at": "q = (1/7, 1/7, 0)", "equivalent_wavevectors": 12, "frequency_cm-1": 14, "speed_km_per_s": 2.0, "lifetime_ps": 22, "percent_of_heat": 8.4}, {"branch": 3, "at": "q = (2/7, 1/7, 1/7)", "equivalent_wavevectors": 24, "frequency_cm-1": 41, "speed_km_per_s": 2.8, "lifetime_ps": 5.4, "percent_of_heat": 6.0}, {"branch": 3, "at": "q = (2/7, 0, 0)", "equivalent_wavevectors": 6, "frequency_cm-1": 34, "speed_km_per_s": 3.3, "lifetime_ps": 12, "percent_of_heat": 5.1}, {"branch": 1, "at": "q = (2/7, 1/7, 1/7)", "equivalent_wavevectors": 24, "frequency_cm-1": 22, "speed_km_per_s": 1.7, "lifetime_ps": 11, "percent_of_heat": 4.5}, {"branch": 2, "at": "q = (2/7, 1/7, 1/7)", "equivalent_wavevectors": 24, "frequency_cm-1": 22, "speed_km_per_s": 1.7, "lifetime_ps": 8.8, "percent_of_heat": 3.5}, {"branch": 1, "at": "q = (3/7, 2/7, 1/7)", "equivalent_wavevectors": 48, "frequency_cm-1": 31, "speed_km_per_s": 1.3, "lifetime_ps": 6.5, "percent_of_heat": 2.7}], "heat_capacity_weighted_anharmonic_linewidth_percent_of_frequency": 3.6, "cubic_forces_at_classical_thermal_displacements_percent_of_harmonic": 28, "four_phonon_percent_of_heat_carrying_phonons_scattering": 10, "tunnelling_percent_of_conductivity": 19}, "ground_state": {"method": "r²SCAN", "program": "our DFT code", "energy_above_hull_meV_per_atom": 0, "magnetic_order_without_4f_moments": "none"}, "notes_on_the_results": {"notes": ["The conductivity would be 9% higher without four-phonon scattering, and unchanged in the relaxation-time approximation.", "Our own correction for the longest sound waves, which phono3py's mesh samples poorly, gives 17% of the conductivity.", "The grains' walls are taken to scatter every phonon. The conductivity in grains includes 0.13 W/(m K) of tunnelling, which was calculated again with the walls' scattering added to the modes' widths.", "Tunnelling isn't calculated again for the mean values without four-phonon scattering and with one isotope of each element, but is held at 0.13 W/(m K).", "By the fitted force constants, the lowest optical mode at Γ is 49 cm⁻¹, with 55% of its kinetic energy on Au, 34% on Dy and 11% on Sb; and the lowest mode of the waves that double the cell, at N, is 38 cm⁻¹, moving the atoms mostly across the wavevector, with 46% of its kinetic energy on Au, 34% on Dy and 20% on Sb. Under 40 cm⁻¹ the fit can be off by tens of cm⁻¹, and can hide a weak instability. A mode can be low because its atoms are heavy, so these shares needn't show which atom is held most loosely.", "A separate calculation of its harmonic spectrum, by frozen waves, found no imaginary mode at its own wavevectors.", "The remaining notes are on the crystal's structure and ground state.", "Without spin–orbit coupling, a narrow gap in r²SCAN of a compound of Sb, Te, Hg or Tl can be too wide as well as too narrow."]}, "run_times": {"this_property": ["Drawing of randomly displaced supercells: 1 s on 4 vCPUs (Intel Xeon).", "Our DFT code, r²SCAN single point, 54 runs: from 15 s (80 atoms, 4 k-points) to 1.7 min (100 atoms, 9 k-points) on 16 vCPUs (AMD EPYC), summing to 34 min.", "Our DFT code, r²SCAN DFPT permittivity and Born charges with their ground state (20 atoms, 4×4×4 k-mesh, 8×8×8 k-mesh for the field's response in a reduced basis): 6.3 min on 16 vCPUs (AMD EPYC).", "phono3py and FourPhonon, phonon Boltzmann transport with three-phonon scattering and randomly sampled four-phonon processes, after a fit of force constants to given forces (20 atoms, 343 three-phonon q-points): 2.4 min on 16 vCPUs (AMD EPYC).", "Together these used 11 vCPU-hours."]}}